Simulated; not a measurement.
{"formula": "CaBi2O4", "space_group": "C2/c", "property": "point defect", "of": {"defect": "Ca on Bi's site", "site": ["Bi", "8f", 0.0844, 0.26, 0.9888]}, "method": {"name": "r²SCAN supercell at one k-point, searched from several starting structures in PBEsol, corrected for its size, and set against HSE06's band edges", "program": "VASP 6.6.1, with our DFT code for the band edges and the permittivity, and pydefect 0.10.1 for the correction", "known_error": "This sort of defect wasn't checked systematically, but donors' levels deeper than 0.1 eV were 0.4 eV from measured ones on average, and anion vacancies' 0.6 eV, and localised holes were up to 0.8 eV too deep; formation energies were 0.5 eV off for Schottky and Frenkel pairs, nearly all in halides, and a like calculation of neutral oxygen vacancies was 0.8 eV off."}, "notes": ["The remaining notes are on the crystal's structure and ground state.", "With spin–orbit coupling a gap in r²SCAN is usually too narrow, so it needn't be nearer the real one than the gap without."], "caution": "Some of these results are doubtful; see the notes after them.", "values": {"host_band_gap_eV": 3.67, "stable_charges": [1, 0, -1], "transition_levels": [{"charges": "+1/0", "above_valence_band_eV": null, "below_conduction_band_eV": null}, {"charges": "0/-1", "above_valence_band_eV": 0.95, "below_conduction_band_eV": 2.71, "kind": "hole localised at the defect"}], "formation_energy_with_fermi_level_at_valence_band_top_eV": {"+1": 0.93, "0": 1.83, "-1": 2.78}, "formation_energy_with_fermi_level_in_mid_gap_eV": 0.95, "growth_for_these_energies": {"favours_the_defect": "most", "chemical_potentials_from_elements_at_0_K_eV": {"Ca": -5.34, "Bi": -1.69}, "in_equilibrium_with": ["O₂ gas at 1000 K and 1 bar", "solid CaO from the Materials Project"]}, "opposite_growth": {"chemical_potentials_from_elements_at_0_K_eV": {"Ca": -4.57, "Bi": 0.0}, "in_equilibrium_with": ["elemental Bi", "solid Bi₂O₃ from the Materials Project"], "adds_to_formation_energy_eV": 0.92}, "unpaired_electrons": {"+1": 0, "0": 1, "-1": 0}}, "structure": {"cell": {"a": 16.814, "b": 11.64, "c": 12.342, "beta": 125.02}, "sites": [["Ca", "8f", 0.0469, 0.1007, 0.4188], ["Ca", "8f", 0.2066, 0.2129, 0.3365], ["Bi", "8f", 0.0624, 0.4065, 0.4395], ["Bi", "8f", 0.0844, 0.26, 0.9888], ["Bi", "8f", 0.1472, 0.0976, 0.7683], ["Bi", "8f", 0.1911, 0.4618, 0.7844], ["O", "8f", 0.004, 0.1069, 0.9242], ["O", "8f", 0.0597, 0.3657, 0.6054], ["O", "8f", 0.0644, 0.2834, 0.1392], ["O", "8f", 0.1019, 0.062, 0.2844], ["O", "8f", 0.1452, 0.2722, 0.4532], ["O", "8f", 0.1873, 0.0826, 0.6356], ["O", "8f", 0.2002, 0.4899, 0.6216], ["O", "8f", 0.2239, 0.1844, 0.1595]], "relaxed_in": "r²SCAN", "starting_structure": "a calculated one from the Materials Project"}, "ground_state": {"method": "r²SCAN", "program": "our DFT code", "energy_above_hull_meV_per_atom": 0, "magnetic_order": "none"}, "notes_on_the_results": {"notes": ["Charges from +1 to −1 were calculated, in a supercell of 56 atoms whose images lie 10.2 Å apart. There, at one mean-value k-point, away from Γ, VASP relaxed nine defect structures with PBEsol, and then, with r²SCAN, the best at each charge that the defect held. A relaxation stops, often at its first step in the second functional, once it is predicted to gain under 4 meV more in the first or 8 meV in the second, and that gain is counted. One that runs out of steps may have up to 50 meV left. The size correction (after Kumagai and Oba) uses a static permittivity of 8 to 23 by axis. Of three sites it is on the one that is lowest at a charge of −1, by 0.22 and 0.22 eV in PBEsol. Its other charges were started only there, and on another site its levels may differ. Of the four sites that Bi has, only three were calculated.", "Aligned by the mean electrostatic potential, HSE06's valence-band top lies 0.49 eV below r²SCAN's, and its conduction-band bottom 0.18 eV above r²SCAN's, whose gap is 2.99 eV with the supercell's settings. These values leave out spin–orbit coupling, which narrows the ground state's gap by 0.12 eV. Unless it is said below, a deep level stays put while those edges move, so its depth changes by that edge's shift.", "The level (+1/0) isn't settled, since if the localised hole comes out too deep, it comes out too near the valence band. The crossing (+1/−1) doesn't depend on that, and lies 0.93 eV above the valence-band top. At the level (0/−1) the hole is localised on and around one Bi (one with 4 O neighbours). Its energy is taken from the orbital that it empties, in the distorted cell with that orbital filled, since r²SCAN would spread it out, and moves with the valence-band top from r²SCAN to HSE06. In our tests holes that spread this far over their neighbours came out 0.2 to 0.3 eV too deep in a cell of the usual size.", "At a charge of −1, it has 4 O at 2.19 to 2.36 Å, where Bi had 4 O at 2.09 to 2.35 Å. At a charge of +1, it has 4 O at 2.20 to 2.37 Å, where Bi had 4 O at 2.09 to 2.35 Å, and one O atom has moved 0.9 Å off its site. At a charge of 0 the defect has the localised hole. 26% of its orbital is on one Bi, with 57% in all on four O nearby. The Bi's 4 bonds to O, of 2.06 to 2.46 Å, change by between −0.18 and +0.02 Å. The Bi moves 0.20 Å relative to those neighbours.", "The following capture's numbers are only for information, and aren't settled, since the carrier is loosely trapped, and in GaN such a one's emission came out 0.8 eV too low. At a charge of 0 the defect can capture an electron from the conduction-band bottom, which frees 2.71 eV. The atoms then move, by 5.4 amu^½ Å in mass-weighted distance, and give 0.84 eV to phonons, so the emission peaks at 1.87 eV. Of that relaxation, 0.24 eV is the correction for the cell's size, mostly for the ions' polarisation beyond it. The motion and its forces are only those within the cell. By the forces that set off that motion, the phonons' mean energy is 47 meV, and so the Huang–Rhys factor is 18. That makes the band 0.47 eV wide at half its height in the cold, and 0.55 eV at 300 K. The two states' parabolas cross 1.0 eV up, which is the classical barrier to capture without light. Any error in HSE06's gap passes into these energies.", "By this method a hole also traps itself in the perfect crystal, by 0.61 eV, so no more than the rest of its depth binds it to the defect.", "These numbers aren't settled, and are only for information. Counted from the valence-band top, the runs put the level (+1/0) at 0.90 eV.", "O₂ is taken as no richer than at 1000 K and 1 bar, and all else is at 0 K. With the Fermi level less than 0.89 eV below the conduction-band bottom its energy is below zero, so it would form until it had pushed the Fermi level back.", "The charge 0 is stable by only 0.03 eV, which is within this method's error, so it may not be stable at all. This Ca has no valence electron left to give once the defect's charge is −1, so at +1 the further holes are on the host's atoms, some of which may have formed a new bond. Only the nearest neighbours are listed, so longer bonds may be left out. In such a compound of Bi, HSE06's gap may be too wide as well as too narrow, and the levels' depths err with it. The edges' error also passes into the formation energies of charged states, and of those with a shallow or localised carrier.", "The remaining notes are on the crystal's structure and ground state.", "Learned potentials relaxed some other structures of this formula and put them higher, and DFT didn't calculate them, so one may still be lower.", "The ground state's band edges weren't searched for again with spin–orbit coupling, so its gap with that may be too wide.", "Without spin–orbit coupling, a wide gap in r²SCAN of an oxide of Bi is typically within about 10% of the measured edge of absorption."]}, "run_times": {"this_property": ["Our DFT code, r²SCAN single point (56 atoms, 12 k-points): 10 s on 16 vCPUs (AMD EPYC).", "Our DFT code, HSE06 single point with band energies (56 atoms, 9 k-points, bands at 1 k-point): 4.9 min on 32 vCPUs (AMD EPYC).", "Our DFT code, r²SCAN single point with band energies (56 atoms, 3×3×3 k-mesh, bands at 4 k-points): 23 s on 16 vCPUs (AMD EPYC).", "Our DFT code, r²SCAN DFPT Γ-point phonons, permittivity and Born charges with their ground state (56 atoms, 12 k-points, further k-points of its own for the field's response): 6.2 min on 16 vCPUs (AMD EPYC).", "pydefect, finite-size charge corrections, 17 runs: 2 to 4 s each on 4 vCPUs (AMD EPYC), summing to 48 s.", "Its runs, timed or not, include those on the perfect crystal, and any on an element, but not those behind its hull of competing phases."]}}